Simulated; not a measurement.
{"material": "amorphous In₅₅Ga₄₅ oxide", "family": "amorphous oxide semiconductors", "design": {"base": "In", "second": "Ga", "second_percent": 45, "third": null, "third_percent": 0, "fourth": null, "fourth_percent": 0}, "nominal_atomic_percent": {"Ga": 18.0, "In": 22.0, "O": 60.0}, "method": "One cell of this glass, which learned potentials quenched from the melt and DFT then relaxed. One cell's values scatter about the glass's. Springs kept the hot anions from pairing. So fast a quench leaves more disorder than a real glass has, and the composition may really crystallise or unmix. VASP then calculated the cells in r²SCAN+rVV10 at one k-point, without spin. A cell counts as relaxed if no force is over 0.15 eV/Å. A learned potential proposes how the ions follow a strain or a field, and directions in which it slides are pinned. That can leave one cell's modulus a fifth too high. The moduli are Voigt's averages, an upper bound. Neighbours are counted within 1.32 times the cation's usual distance to its three nearest anions, and their means are over the cations. The mean bond length averages each kind of bond's median. The formation energy is from the elements' crystals and molecules, whose runs had their own cutoff and k-meshes, with no correction. The electrons' responses are plain r²SCAN's. ε∞ is from our DFT code, by perturbation theory on a 3×3×3 mesh, with the cells as VASP had relaxed them. The ions' part of κ is VASP's, with Born charges from a finite field at one k-point. The spectrum is VASP's, of independent electrons on a 3×3×3 mesh, with the empty bands raised by HSE06's shift. Tauc's line is fitted where α is 30,000 to 200,000 per cm, and no gap is given where it ends well below the cells' lowest transitions. The index is at 633 nm, from our DFT code's ε∞, with that spectrum's dispersion.", "check_against_measurements": {"summary": "Against measurements on dense films and bulk glasses of oxides and oxynitrides, this method's mean error, and its root-mean-square error in a change, were: density 1% low and 5% (45 cases); Young's modulus 18% low and 21% (29 cases); index 1% high and 3% (34 cases); dielectric constant κ 3% low and 37% (76 cases); Tauc gap 13% low and 23% (31 cases, and 1 with no value). Over amorphous materials of all sorts, they were 1% high and 2% for 50 bond lengths, and 1% high and 13% for 53 coordination numbers. No formation energy or thermal conductivity was compared. Those cases had ε∞ from VASP's finite field at one k-point, so the index and κ with our DFT code's ε∞ haven't been compared with measurements.", "properties": {"density": {"bar": "met", "least_change_taken_as_resolved": "12%"}, "Young's modulus": {"bar": "missed, with an error in a change of 21% (23% among films), against a bar of 11% and 64% for predicting no change", "least_change_taken_as_resolved": "26%"}, "refractive index": {"bar": "missed, with an error in a change of 4.1% among films, against a bar of 3.5% and 19% for predicting no change", "least_change_taken_as_resolved": "7%"}, "dielectric constant κ": {"bar": "missed, with an error in a change of 37% (45% among films), against a bar of 15% and 90% for predicting no change", "least_change_taken_as_resolved": "57%"}, "mean bond length": {"bar": "missed, with an error in a change of 2.7% among films, against a bar of 2% and 22% for predicting no change", "least_change_taken_as_resolved": "4%"}, "mean coordination number": {"bar": "missed, with an error in a change of 13% (15% among films), against a bar of 10% and 69% for predicting no change", "least_change_taken_as_resolved": "17%"}}}, "atoms_in_the_cell": {"Ga": 18, "In": 22, "O": 60}, "density_g_per_cm3": 6.247, "youngs_modulus_gpa": 110.715, "mean_coordination": 5.125, "mean_bond_length_angstrom": 2.046, "formation_energy_ev_per_atom": -1.878, "static_dielectric_constant": 13.992, "refractive_index": 2.09, "bulk_modulus_gpa": 104.991, "shear_modulus_gpa": 41.803, "electronic_dielectric_constant": 4.154, "hse06_gap_between_levels_at_gamma_ev": 2.602, "failures": [], "structure_from_the_learned_potential": {"cubic_cell_side_angstrom": 10.806, "positions_angstrom": {"Ga": [[5.641, 5.014, 4.463], [6.078, 8.01, 4.796], [5.757, 2.842, 1.715], [0.966, 10.748, 10.735], [3.42, 7.806, 10.652], [1.71, 9.528, 6.154], [8.245, 5.067, 1.507], [4.954, 2.6, 9.266], [9.006, 6.172, 8.024], [3.731, 7.544, 6.944], [10.255, 2.881, 10.421], [6.788, 3.875, 7.154], [2.723, 0.846, 4.15], [5.364, 1.132, 6.45], [9.865, 3.471, 7.207], [8.711, 6.131, 4.36], [10.449, 0.956, 5.395], [3.955, 0.01, 1.527]], "In": [[2.539, 4.876, 8.794], [0.638, 6.17, 6.179], [0.404, 5.837, 0.344], [6.142, 5.578, 9.986], [3.502, 5.623, 2.078], [1.528, 8.847, 2.347], [6.737, 10.752, 3.536], [2.23, 2.87, 1.084], [1.862, 1.688, 7.871], [7.228, 0.597, 0.056], [6.467, 8.825, 7.767], [6.149, 8.115, 1.142], [9.203, 8.561, 2.269], [9.467, 0.586, 8.621], [3.042, 3.728, 5.274], [0.306, 3.75, 3.276], [9.171, 8.763, 5.905], [0.859, 8.205, 8.901], [3.763, 10.218, 9.031], [9.626, 0.975, 2.137], [8.622, 8.554, 9.92], [7.84, 2.744, 4.226]], "O": [[7.444, 5.155, 8.332], [4.685, 9.595, 0.299], [3.691, 1.493, 5.619], [3.893, 5.372, 4.1], [4.046, 8.133, 8.749], [9.59, 10.705, 6.598], [5.373, 4.2, 6.047], [9.663, 7.705, 4.123], [0.075, 7.554, 1.552], [2.979, 10.213, 3.028], [9.867, 2.064, 4.046], [2.207, 2.527, 3.576], [4.794, 6.571, 0.508], [0.583, 1.34, 9.547], [10.378, 9.713, 9.627], [7.784, 9.534, 0.917], [3.571, 1.462, 9.049], [0.26, 2.224, 6.576], [1.111, 4.706, 4.896], [6.772, 4.322, 0.752], [9.567, 4.554, 0.328], [9.166, 1.269, 0.05], [8.849, 10.279, 3.474], [6.714, 7.649, 9.803], [5.852, 8.845, 3.154], [3.062, 8.537, 5.563], [7.944, 6.908, 1.59], [0.416, 8.238, 6.758], [1.271, 3.872, 10.172], [2.994, 7.626, 1.72], [10.002, 6.937, 9.552], [0.148, 2.519, 1.506], [5.12, 10.377, 7.409], [6.085, 2.278, 7.818], [1.531, 4.883, 1.913], [2.124, 9.282, 10.285], [9.051, 4.685, 3.238], [9.264, 6.225, 6.093], [2.462, 6.266, 7.214], [4.582, 4.398, 9.237], [7.152, 9.254, 5.591], [2.019, 6.632, 9.957], [2.522, 0.85, 0.703], [8.326, 3.549, 6.129], [10.6, 5.032, 7.824], [4.089, 3.71, 1.397], [7.616, 10.359, 9.043], [9.254, 2.692, 8.743], [8.431, 8.008, 7.773], [6.869, 6.379, 4.285], [0.176, 10.26, 1.573], [6.285, 3.749, 3.322], [1.14, 10.77, 4.887], [5.466, 7.362, 6.434], [6.652, 1.249, 5.149], [7.572, 1.648, 2.286], [5.082, 1.064, 2.499], [2.611, 3.494, 7.276], [1.962, 10.367, 7.751], [5.708, 1.908, 10.801]]}}, "structure_relaxed_by_dft": {"cubic_cell_side_angstrom": 10.802, "positions_angstrom": {"Ga": [[5.636, 5.013, 4.473], [6.058, 8.006, 4.792], [5.744, 2.835, 1.726], [0.965, 10.742, 10.732], [3.415, 7.783, 10.647], [1.725, 9.516, 6.136], [8.234, 5.062, 1.502], [4.947, 2.606, 9.274], [9.005, 6.17, 8.023], [3.733, 7.535, 6.944], [10.247, 2.884, 10.41], [6.795, 3.866, 7.158], [2.733, 0.847, 4.138], [5.361, 1.133, 6.459], [9.875, 3.475, 7.195], [8.709, 6.13, 4.348], [10.438, 0.944, 5.374], [3.964, 0.021, 1.529]], "In": [[2.514, 4.876, 8.776], [0.627, 6.178, 6.158], [0.397, 5.841, 0.343], [6.136, 5.576, 9.984], [3.497, 5.624, 2.083], [1.53, 8.838, 2.377], [6.734, 10.746, 3.557], [2.225, 2.875, 1.059], [1.866, 1.676, 7.851], [7.21, 0.582, 0.059], [6.46, 8.814, 7.78], [6.157, 8.115, 1.141], [9.213, 8.568, 2.281], [9.453, 0.595, 8.616], [3.029, 3.73, 5.272], [0.313, 3.747, 3.265], [9.156, 8.775, 5.897], [0.867, 8.212, 8.883], [3.776, 10.22, 9.052], [9.617, 0.974, 2.128], [8.627, 8.555, 9.913], [7.845, 2.755, 4.215]], "O": [[7.441, 5.153, 8.342], [4.72, 9.613, 0.299], [3.674, 1.479, 5.638], [3.881, 5.372, 4.107], [4.065, 8.123, 8.751], [9.572, 10.704, 6.596], [5.361, 4.187, 6.056], [9.686, 7.707, 4.13], [0.08, 7.558, 1.554], [2.989, 10.196, 3.025], [9.866, 2.069, 4.033], [2.201, 2.53, 3.58], [4.8, 6.565, 0.52], [0.586, 1.342, 9.534], [10.38, 9.711, 9.616], [7.803, 9.527, 0.928], [3.568, 1.464, 9.027], [0.265, 2.211, 6.562], [1.103, 4.707, 4.892], [6.763, 4.301, 0.742], [9.557, 4.556, 0.321], [9.147, 1.268, 0.044], [8.856, 10.28, 3.496], [6.718, 7.645, 9.806], [5.851, 8.846, 3.14], [3.081, 8.518, 5.532], [7.944, 6.909, 1.611], [0.414, 8.244, 6.744], [1.259, 3.869, 10.156], [2.989, 7.624, 1.725], [10.003, 6.938, 9.55], [0.149, 2.512, 1.495], [5.119, 10.367, 7.419], [6.092, 2.269, 7.832], [1.527, 4.891, 1.906], [2.14, 9.277, 10.279], [9.049, 4.672, 3.231], [9.25, 6.21, 6.089], [2.442, 6.279, 7.21], [4.567, 4.409, 9.232], [7.135, 9.263, 5.577], [2.016, 6.625, 9.951], [2.531, 0.854, 0.694], [8.329, 3.558, 6.114], [10.62, 5.038, 7.822], [4.078, 3.712, 1.407], [7.608, 10.351, 9.04], [9.237, 2.704, 8.73], [8.43, 8.01, 7.763], [6.863, 6.383, 4.277], [0.186, 10.259, 1.588], [6.287, 3.759, 3.318], [1.137, 10.75, 4.867], [5.475, 7.342, 6.443], [6.657, 1.263, 5.156], [7.559, 1.638, 2.284], [5.064, 1.078, 2.542], [2.602, 3.495, 7.266], [1.98, 10.341, 7.747], [5.676, 1.883, 0.012]]}}, "run_times": ["r²SCAN response to a field in our DFT code, 4 runs (100 atoms): 26 to 33 s each on one H100."]}